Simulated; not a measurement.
{"formula": "Ac2NiO4", "space_group": "I4/mmm", "property": "magnetic ground state among collinear orders", "method": {"name": "r²SCAN+U (U = 2.4 eV on Ni)", "program": "dft", "known_error": "On oxides and halides with a U in our tests, it told rightly whether a magnet has a net moment or is an antiferromagnet in 158 of 184, missed measured ordered moments by 0.3 μB on average, and gave an order to 10 of 11 that really have none."}, "notes": ["The moments are spins alone, and a site's is that within a sphere whose radius is about 0.4 of its atom's shortest bond.", "A label such as O2 counts that element's sites, in the structure's order.", "The values with spin–orbit coupling rest on a further run, with no atom moved and the spins started along c. All the others leave it out.", "In our tests on oxides of divalent Mn or Ni, the gap in r²SCAN with a U was mostly too narrow, by up to 1.8 eV."], "caution": "Some of these results are doubtful; see the notes after them.", "values": {"magnetic_order": "antiferromagnetic", "kind_of_order_is_decided_in_this_method": true, "net_moment_μB_per_formula_unit": 0.0, "site_moments_μB": {"Ni": [1.61, -1.61], "O2": [0.05, -0.05]}, "with_spin_orbit": {"sizes_of_spin_moments_μB": {"Ni": 1.61}}, "without_it_on_the_same_k_points": {"sizes_of_spin_moments_μB": {"Ni": 1.61}}, "list_of_orders": [{"order": "the ground state's order (spins opposed in all of the Ni–Ni pairs at 3.96 Å and half at 7.12 Å)", "energy_meV_per_magnetic_atom": -123}, {"order": "spins opposed in half of the Ni–Ni pairs at 3.96 Å and half at 7.12 Å", "energy_meV_per_magnetic_atom": -67}, {"order": "parallel spins", "energy_meV_per_magnetic_atom": 0}, {"order": "spins opposed in none of the Ni–Ni pairs at 3.96 Å and all at 7.12 Å", "energy_meV_per_magnetic_atom": 0.1}]}, "structure": {"cell": {"a": 3.947, "c": 13.11}, "sites": [["Ni", "2a", 0, 0, 0], ["Ac", "4e", 0, 0, 0.3643], ["O", "4c", 0, 0.5, 0], ["O", "4e", 0, 0, 0.1737]], "relaxed_in": "r²SCAN+U (U = 2.4 eV on Ni)", "starting_structure": "a calculated one from the Alexandria database"}, "ground_state": {"method": "r²SCAN+U", "program": "dft", "energy_above_hull_meV_per_atom": 0}, "notes_on_the_results": {"notes": ["By their coarse meshes of k-points, the list's energies can be several meV off.", "Spins are opposed in all of the Ni–Ni pairs at 3.95 Å and in none at 5.58 Å. The spins form alternating (110) layers, 2.8 Å apart. The pairs that O bridges at over 140° are Ni–O–Ni at 3.95 Å (180°), all opposed.", "This is the lowest state found from five collinear starts. The list's distances and energies, per Ni, are from rougher runs with fewer k-points, on the structure relaxed from parallel spins. With the two compared states relaxed and with the full k-points, this state lies 124 meV per Ni below parallel spins. The list leaves out the state without moments, which lies at +1475."]}}